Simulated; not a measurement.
{"formula": "Ba2BiTaO6", "space_group": "Fm-3m", "property": "phonon spectrum", "method": {"name": "harmonic phonons by finite displacements in r²SCAN", "program": "Our DFT code for the forces and phonopy 4.13 for the interpolation, with our own scripts for the force constants and sums", "known_error": "In our tests of r²SCAN, 11 of 136 crystals with a measured structure had an imaginary mode, and in 7 crystals whose lowest mode was at 20i to 73i cm⁻¹, VASP's lay within 9 cm⁻¹ of it."}, "notes": ["The force constants are from frozen waves at 6 distinct wavevectors, on a superlattice that is at least 17 Å across.", "The LO–TO splitting is from Born charges and ε∞ found by perturbation theory in our DFT code with r²SCAN.", "The zone's boundary is listed only where a wave doubles the cell.", "The dispersion's lines are in the reciprocal axes of the conventional cell, and run from Γ up to the wave that doubles the primitive cell. A point with * is interpolated, which is least sure for the lowest branches, and can make a real mode imaginary. At ζ = 0 the longitudinal modes have their shift for that direction.", "A negative frequency is an imaginary one.", "The vibrations are calculated without spin–orbit coupling, which can shift them with such heavy atoms.", "The remaining notes are on the crystal's structure and ground state.", "A real form can lie above another if it is made at high pressure or temperature. DFT can also misrank two forms, as r²SCAN puts rutile above anatase, and hcp Co above bcc.", "With spin–orbit coupling a gap in r²SCAN is usually too narrow, so it needn't be nearer the real one than the gap without."], "caution": "Some of these results are doubtful; see the notes after them.", "values": {"has_imaginary_modes": true, "most_imaginary_frequency_cm-1": -127, "most_imaginary_at": "Γ", "highest_frequency_cm-1": 809, "optical_frequencies_at_gamma_cm-1": [-127, -127, -127, 40, 40, 40, 79, 79, 79, 116, 116, 116, 139, 139, 139, 229, 229, 229, 346, 346, 346, 410, 410, 410, 576, 576, 809], "frequencies_at_zone_boundary_cm-1": {"X": [-109, -22, -22, 55, 55, 62, 73, 73, 73, 79, 79, 94, 116, 116, 121, 160, 160, 180, 262, 262, 314, 314, 321, 379, 415, 415, 423, 580, 707, 793], "L": [-78, -70, -70, 56, 56, 56, 56, 64, 67, 97, 97, 115, 138, 138, 149, 151, 189, 189, 251, 251, 328, 328, 348, 360, 489, 489, 542, 542, 720, 776]}, "dispersion_cm-1": {"(ζ, 0, 0)": {"ζ = 0": [-127, -127, -127, 0, 0, 0, 40, 40, 79, 79, 79, 92, 116, 116, 139, 139, 139, 191, 229, 229, 302, 346, 346, 346, 410, 410, 576, 576, 665, 809], "ζ = 1/2": [-118, -87, -87, 40, 40, 50, 50, 71, 76, 76, 90, 112, 115, 115, 151, 157, 157, 162, 243, 243, 327, 331, 331, 363, 413, 413, 526, 578, 695, 797], "ζ = 1": [-109, -22, -22, 55, 55, 62, 73, 73, 73, 79, 79, 94, 116, 116, 121, 160, 160, 180, 262, 262, 314, 314, 321, 379, 415, 415, 423, 580, 707, 793]}, "(ζ, ζ, 0)": {"ζ = 0": [-127, -127, -127, 0, 0, 0, 40, 40, 79, 79, 79, 92, 116, 116, 139, 139, 139, 191, 229, 229, 302, 346, 346, 346, 410, 410, 576, 576, 665, 809], "ζ = 1/2": [-86, -73, -72, 44, 50, 59, 60, 68, 80, 83, 97, 119, 120, 121, 154, 155, 174, 196, 245, 254, 312, 331, 353, 356, 417, 489, 542, 548, 711, 785], "ζ = 1": [-109, -22, -22, 55, 55, 62, 73, 73, 73, 79, 79, 94, 116, 116, 121, 160, 160, 180, 262, 262, 314, 314, 321, 379, 415, 415, 423, 580, 707, 793]}, "(ζ, ζ, ζ)": {"ζ = 0": [-127, -127, -127, 0, 0, 0, 40, 40, 79, 79, 79, 92, 116, 116, 139, 139, 139, 191, 229, 229, 302, 346, 346, 346, 410, 410, 576, 576, 665, 809], "ζ = 1/4*": [-108, -104, -104, 37, 37, 64, 68, 68, 80, 80, 80, 94, 130, 131, 131, 169, 169, 182, 234, 234, 328, 338, 338, 353, 439, 439, 566, 566, 673, 800], "ζ = 1/2": [-78, -70, -70, 56, 56, 56, 56, 64, 67, 97, 97, 115, 138, 138, 149, 151, 189, 189, 251, 251, 328, 328, 348, 360, 489, 489, 542, 542, 720, 776]}}, "density_of_states": {"bin_width_cm-1": 50, "percent_of_modes": [5, 24, 13, 10, 2, 5, 8, 5, 5, 3, 2, 4, 0, 1, 2, 3, 0], "percent_imaginary": 8.5}, "mean_frequency_cm-1": null, "zero_point_energy_meV_per_atom": null, "vibrational_entropy_J_per_K_mol_atoms": null, "isochoric_heat_capacity_J_per_K_mol_atoms": null}, "structure": {"cell": {"a": 8.605}, "sites": [["Ba", "8c", 0.25, 0.25, 0.25], ["Bi", "4a", 0, 0, 0], ["Ta", "4b", 0.5, 0.5, 0.5], ["O", "24e", 0.2692, 0, 0]], "relaxed_in": "r²SCAN", "starting_structure": "a calculated one from the Materials Project"}, "ground_state": {"method": "r²SCAN", "program": "our DFT code", "energy_above_hull_meV_per_atom": 25, "magnetic_order": "none"}, "notes_on_the_results": {"notes": ["There are imaginary modes at 6 of the 6 wavevectors that were calculated. The lowest calculated mode is 127i cm⁻¹ at Γ. It has 100% of its kinetic energy on O. O moves furthest. So the crystal would distort at 0 K, unless zero-point motion prevents it. Heat can make such a structure stable, which harmonic phonons can't show.", "The optical frequencies at Γ are without the shift of the longitudinal modes, which takes none above the highest.", "The sums over the modes don't count as values, since they need every mode to be real. With every imaginary mode, which is 8.5% of all, taken as a real one of the same size, the sums over the zone give a mean frequency of 236 cm⁻¹, a zero-point energy of 43.8 meV per atom, and at 298 K an entropy of 32.9 and a heat capacity of 21.5 J/(K·mol of atoms). The lowest gap in the spectrum runs from 199 to 228 cm⁻¹.", "The remaining notes are on the crystal's structure and ground state.", "Another structure of this formula, one from the Materials Project in space group C2/m, lies 15 meV per atom below the crystal.", "Without spin–orbit coupling, a wide gap in r²SCAN of an oxide of Bi is typically within about 10% of the measured edge of absorption."]}, "run_times": {"this_property": ["Our DFT code, r²SCAN single point, 5 runs (10 atoms, 128 k-points): 9 to 23 s each on 4 vCPUs (AMD EPYC), summing to 96 s.", "Our DFT code, r²SCAN single point, 20 runs: from 12 s (20 atoms, 64 k-points) to 41 s (40 atoms, 32 k-points) on 16 vCPUs (AMD EPYC), summing to 8.7 min.", "Our DFT code, r²SCAN DFPT permittivity and Born charges with their ground state (10 atoms, 5×5×5 k-mesh, further k-points of its own for the field's response): 29 s on 4 vCPUs (AMD EPYC).", "phonopy, phonon spectrum and thermal properties from given force constants (10 atoms): 4 s on 4 vCPUs (Intel Xeon).", "phonopy, phonon density of states from given force constants (10 atoms): 4 s on 4 vCPUs (Intel Xeon).", "phonopy, phonon dispersion from given force constants (10 atoms): 2 s on 4 vCPUs (Intel Xeon).", "Together these used 2.5 vCPU-hours."]}}